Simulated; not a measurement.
{"formula": "CaTiO3", "space_group": "R-3c", "property": "phonon spectrum", "method": {"name": "harmonic phonons by finite displacements in r²SCAN", "program": "Our DFT code for the forces and phonopy 4.13 for the interpolation, with our own scripts for the force constants and sums", "known_error": "In our tests of r²SCAN, 11 of 136 crystals with a measured structure had an imaginary mode, and in 7 crystals whose lowest mode was at 20i to 73i cm⁻¹, VASP's lay within 9 cm⁻¹ of it."}, "notes": ["The force constants are from frozen waves at 4 distinct wavevectors, on a superlattice that is at least 10 Å across.", "The LO–TO splitting is from Born charges and ε∞ found by perturbation theory in our DFT code with r²SCAN.", "The zone's boundary is listed only where a wave doubles the cell.", "The dispersion's lines are in the reciprocal axes of the conventional cell, and run from Γ up to the wave that doubles the primitive cell. A point with * is interpolated, which is least sure for the lowest branches, and can make a real mode imaginary. At ζ = 0 the longitudinal modes have their shift for that direction.", "A negative frequency is an imaginary one.", "Wavevectors q are in the reciprocal axes of the conventional cell.", "The remaining notes are on the crystal's structure and ground state.", "The gap in r²SCAN is typically 20 to 30% too narrow, by our tests."], "caution": "Some of these results are doubtful; see the notes after them.", "structure": {"cell": {"a": 5.427, "c": 13.179}, "sites": [["Ca", "6a", 0, 0, 0.25], ["Ti", "6b", 0, 0, 0], ["O", "18e", 0.431, 0, 0.25]], "relaxed_in": "r²SCAN", "starting_structure": "a calculated one from the Open Quantum Materials Database"}, "values": {"has_imaginary_modes": true, "most_imaginary_frequency_cm-1": -122, "most_imaginary_at": "Γ", "highest_frequency_cm-1": 835, "optical_frequencies_at_gamma_cm-1": [-122, -42, -42, 69, 69, 125, 176, 182, 182, 247, 247, 287, 287, 291, 359, 429, 429, 439, 439, 474, 474, 507, 516, 516, 555, 555, 835], "frequencies_at_zone_boundary_cm-1": {"q = (0, 1/2, 1)": [61, 78, 98, 112, 114, 124, 128, 145, 186, 188, 208, 234, 237, 293, 295, 317, 350, 353, 374, 388, 460, 483, 492, 495, 512, 530, 532, 566, 763, 803], "q = (1/2, 0, 1/2)": [83, 83, 101, 101, 127, 127, 153, 153, 207, 207, 280, 280, 312, 312, 330, 330, 343, 343, 372, 372, 414, 414, 507, 507, 524, 524, 537, 537, 815, 815], "q = (0, 0, 3/2)": [103, 103, 123, 123, 123, 123, 211, 211, 211, 211, 290, 290, 320, 320, 325, 325, 325, 325, 411, 411, 411, 411, 476, 476, 535, 535, 535, 535, 808, 808]}, "dispersion_cm-1": {"(ζ, 0, 0)": {"ζ = 0": [-122, -42, -42, 0, 0, 0, 69, 125, 176, 181, 182, 247, 247, 266, 287, 291, 359, 424, 429, 429, 439, 474, 474, 503, 507, 516, 516, 555, 795, 835], "ζ = 3/4*": [86, 90, 110, 113, 137, 139, 168, 174, 201, 202, 225, 238, 306, 314, 323, 332, 332, 356, 361, 391, 429, 442, 486, 513, 514, 534, 541, 541, 796, 811], "ζ = 3/2": [61, 78, 98, 112, 114, 124, 128, 145, 186, 188, 208, 234, 237, 293, 295, 317, 350, 353, 374, 388, 460, 483, 492, 495, 512, 530, 532, 566, 763, 803]}, "(ζ, ζ, 0)": {"ζ = 0": [-122, -42, -42, 0, 0, 0, 69, 125, 176, 181, 182, 247, 247, 266, 287, 291, 359, 424, 429, 429, 439, 474, 474, 503, 507, 516, 516, 555, 795, 835], "ζ = 1/3*": [70, 84, 102, 123, 137, 146, 147, 180, 195, 200, 223, 232, 292, 301, 319, 321, 331, 344, 394, 394, 422, 425, 495, 497, 529, 533, 533, 552, 795, 802], "ζ = 1/2": [61, 78, 98, 112, 114, 124, 128, 145, 186, 188, 208, 234, 237, 293, 295, 317, 350, 353, 374, 388, 460, 483, 492, 495, 512, 530, 532, 566, 763, 803]}, "(0, 0, ζ)": {"ζ = 0": [-42, -42, 0, 0, 0, 69, 69, 125, 145, 182, 182, 247, 247, 287, 287, 291, 359, 429, 429, 434, 439, 439, 474, 474, 516, 516, 555, 555, 777, 835], "ζ = 3/4*": [60, 60, 93, 93, 109, 130, 140, 140, 169, 226, 226, 242, 242, 296, 316, 316, 347, 363, 413, 413, 447, 470, 470, 480, 514, 514, 554, 554, 785, 830], "ζ = 3/2": [103, 103, 123, 123, 123, 123, 211, 211, 211, 211, 290, 290, 320, 320, 325, 325, 325, 325, 411, 411, 411, 411, 476, 476, 535, 535, 535, 535, 808, 808]}}, "density_of_states": {"bin_width_cm-1": 50, "percent_of_modes": [1, 7, 13, 10, 9, 7, 10, 9, 6, 7, 14, 1, 0, 0, 0, 3, 4], "percent_imaginary": 0.7}, "mean_frequency_cm-1": null, "zero_point_energy_meV_per_atom": null, "vibrational_entropy_J_per_K_mol_atoms": null, "isochoric_heat_capacity_J_per_K_mol_atoms": null}, "ground_state": {"method": "r²SCAN", "program": "our DFT code", "energy_above_hull_meV_per_atom": 14, "magnetic_order": "none"}, "notes_on_the_results": {"notes": ["There are imaginary modes at 1 of the 4 wavevectors that were calculated. The lowest calculated mode is 122i cm⁻¹ at Γ. It has 63% of its kinetic energy on O and 27% on Ca, and moves the atoms mostly along c. O moves furthest. So the crystal would distort at 0 K, unless zero-point motion prevents it. Heat can make such a structure stable, which harmonic phonons can't show.", "The optical frequencies at Γ are without the shift of the longitudinal modes, which takes none above the highest.", "The sums over the modes don't count as values, since they need every mode to be real. With every imaginary mode, which is 0.7% of all, taken as a real one of the same size, the sums over the zone give a mean frequency of 336 cm⁻¹, a zero-point energy of 62.5 meV per atom, and at 298 K an entropy of 20.9 and a heat capacity of 19.6 J/(K·mol of atoms). The lowest gap in the spectrum runs from 566 to 763 cm⁻¹.", "The remaining notes are on the crystal's structure and ground state.", "The crystal lies 14 meV per atom above another structure of this formula, a measured one (COD 1567488) in space group Pnma."]}, "run_times": {"this_property": ["Our DFT code, r²SCAN single point, 30 runs: from 8 s (10 atoms, 128 k-points) to 30 s (20 atoms, 64 k-points) on 4 vCPUs (AMD EPYC), summing to 11 min.", "Our DFT code, r²SCAN DFPT permittivity and Born charges with their ground state (10 atoms, 5×5×5 k-mesh, further k-points of its own for the field's response): 16 s on 16 vCPUs (AMD EPYC).", "phonopy, phonon spectrum and thermal properties from given force constants (10 atoms): 2 s on 4 vCPUs (AMD EPYC).", "phonopy, phonon density of states from given force constants (10 atoms): 2 s on 4 vCPUs (AMD EPYC).", "phonopy, phonon dispersion from given force constants (10 atoms): 1 s on 4 vCPUs (AMD EPYC).", "Together these used 49 vCPU-minutes."]}}